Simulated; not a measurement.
{"step": "Si2H6* + F* → SiH3SiH2* + HF*", "face": "ZrSi₂(021)", "about": "Part of a network of reactions for the thermal atomic layer deposition of ZrSi2 on itself. The slab was cut from the crystal at rev-vdW-DF2's lattice (a = 3.698, b = 14.789, c = 3.674 Å), and is 8.9 Å thick, with its lowest 56% of atoms held and Si outermost. In rev-vdW-DF2 it had the lowest surface energy, by only 2.8%, of 36 endings of 9 low-index faces that aren't polar, each in its smallest cell, at chemical potentials midway between those of the film's equilibria with its two neighbouring solids. In rev-vdW-DF2's tests of this slab with Cl, CO and an adatom, a finer k-mesh than the energies' moved an energy of adsorption by up to 0.02 eV (1.3%), a wider cell (where the site was the same) by 0.03 eV (2.3%), and more held layers by 0.10 eV (7.1%), where the percentages are of those energies' mean size. By rev-vdW-DF2's static energies this ending would take up more Si even at the film's Si-poor limit, so a lone fragment here binds to a face that would probably be partly covered.", "method": "Plane-wave PAW DFT in our DFT code. rev-vdW-DF2 made the structures and vibrations, from starts that learned potentials proposed, and r²SCAN+rVV10, optB88-vdW and RPBE are single points on those structures. optB88-vdW is close kin to rev-vdW-DF2, so their agreement shows little, and RPBE has no dispersion, so it binds large fragments too weakly. A star marks what is adsorbed. Each fragment is alone in its cell on a clean face, where a film that grows is crowded and rough. Energies are electronic, with no zero-point energy unless they say so. The slab is Zr18Si36, with its lowest 30 atoms held, in a cell of 0.92 nm² by 27.5 Å, with a dipole correction. Its k-mesh is 2×2 shifted for structures and 3×3 for energies, which are extrapolated from a Gaussian smearing of 0.2 eV. Each energy had a search for lower electronic states. rev-vdW-DF2's also tested for a magnet, and the other methods have spin only where it found one. Reactants and products are each at their lowest found, and apart, from runs that aren't among those timed here. For a metal complex that any cycle doses, a whole silane, H2, O2, O3 and N2O, that is only among the forms in which it lands from the gas.", "search": "The learned potential PET-MAD began 36 scans and 80 guesses with the bonds half made, and refined the lowest.", "known_errors": ["Against 9 binding energies of H, O and small molecules on Ru, Rh and Ir, derived from measurements, the mean absolute error was 0.33 eV (29% of the mean size) in rev-vdW-DF2, 0.49 (43%) in r²SCAN+rVV10, 0.33 (29%) in optB88-vdW and 0.29 (25%) in RPBE. In rev-vdW-DF2, all of them were too strong. RPBE's error is mostly that of NH₃ and two alkanes, which it binds too weakly or not at all. In rev-vdW-DF2, 7 differences between them of over 0.2 eV (0.61 on average) were 25% off, and 100% had the right sign. So rev-vdW-DF2 missed our pass mark (0.2 eV and 25%, with differences under 50% off and 85% right in sign). Trends between faces are barely tested. No measured case had a halogen, a precursor or a large ligand, or was on Mo or a compound.", "A random 162 steps were searched again on PET-MAD alone, about three times as hard and from another seed. In rev-vdW-DF2 its top was over 0.1 eV lower (about 14% of a typical barrier) in 24, and that much higher in 11. Only 10 of the lower ones were converged saddles that lead to the products, and those were at most 0.5 eV lower.", "As a test of the program alone, VASP made r²SCAN+rVV10 single points on the same structures for 1099 steps of smaller fragments without spin. Its barriers differed from our DFT code's by a mean 0.004 eV (0.6% of their mean size), and by at most 0.03."], "outcome": "Its barrier is unknown, which doesn't show that the step is slow. The search with the potential found no path from these reactants to these products.", "reaction_energy_eV": {"rev-vdW-DF2": 0.2, "r²SCAN+rVV10": 0.22, "optB88-vdW": 0.33, "RPBE": 0.14, "range": "0.19 eV, 85% of their mean size (0.13 eV without RPBE)", "signs": "agree"}, "notes": ["Si2H6* is taken as it lands from the gas, with no full bond from its Si to the slab. A form with one may be much lower, and may be the one in which it lands on another face."], "doubts": ["Some of these results are doubtful; see the notes after them."], "notes_on_the_results": {"doubts": ["Si2H6* has a pose 0.50 eV lower in rev-vdW-DF2 that counts as broken, though its Si–Si distance is only 3.02 Å, so its energy depends on where a bond is taken to end."]}, "run_times": ["a search for a fragment's poses with the learned potential PET-MAD (62 atoms): 143 s on 16 vCPUs (Intel Xeon).", "a search for a step's saddles with the learned potential PET-MAD (63 atoms): 2,121 s on 16 vCPUs (AMD EPYC)."]}